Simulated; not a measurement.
{"formula": "Cr4SbSe8", "space_group": "R-3m", "property": "band gap", "method": {"name": "HSE06, without phonons or spin–orbit coupling", "program": "dft", "known_error": "In our tests HSE06 left no gap in two magnets that are measured to have one of about 1 eV or more."}, "notes": ["The calculation keeps the crystal's symmetry, so it could miss a gap that needs orbitals or charges to order, or atoms to pair.", "The remaining notes are on the crystal's structure and ground state.", "Without a U, r²SCAN can turn an insulating sulfide or selenide with moments into a metal, as r²SCAN did GaV₄S₈ in our tests, though most such metals had no gap in HSE06 either.", "r²SCAN can give a metal moments that are too large, or that the real one lacks, and can choose the wrong order."], "structure": {"cell": {"a": 7.274, "c": 19.778}, "sites": [["Cr", "3a", 0, 0, 0], ["Cr", "9e", 0.5, 0, 0], ["Sb", "3b", 0, 0, 0.5], ["Se", "6c", 0, 0, 0.2609], ["Se", "18h", 0.1658, 0.8342, 0.5945]], "relaxed_in": "r²SCAN", "starting_structure": "a calculated one from the Alexandria database"}, "values": {"band_gap_eV": 0.0}, "ground_state": {"method": "r²SCAN", "program": "dft", "energy_above_hull_meV_per_atom": 72, "band_gap_eV": 0.0, "band_gap_with_spin_orbit_eV": 0.0, "magnetic_order": "ferromagnetic"}, "notes_on_the_results": {"notes": ["It isn't counted as a half-metal in HSE06: the minority spin has a gap of 1.55 eV, but the Fermi level lies at or beyond its lower edge."]}, "run_times": {"this_property": ["HSE06 single point with band energies (13 atoms, 4×4×4 k-mesh, bands at 5 k-points, spin-polarised): 3.4 min on 16 vCPUs (Intel Xeon).", "HSE06 single point with band energies (13 atoms, 4×4×4 k-mesh, bands at 5 k-points, spin-polarised): 1.7 min on 32 vCPUs (Intel Xeon).", "PBEsol+U single point, 6 runs (13 atoms, 2×2×2 k-mesh, spin-polarised): 6 to 26 s each on 4 vCPUs, summing to 80 s.", "PBEsol+U search for the lowest filling of the orbitals (13 atoms, 2×2×2 k-mesh, spin-polarised, light settings): 21 s on 4 vCPUs (Intel Xeon).", "Together these used 1.9 vCPU-hours."]}}